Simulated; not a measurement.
{"formula": "Ti2MoRu", "space_group": "P4/mmm", "property": "optical response and colour of a metal", "method": {"name": "r²SCAN", "program": "dft", "known_error": "In our tests on 21 metals, its reflectance near 633 nm missed the measured one by 4 percentage points in the median, but by 19 to 28 in copper, TiN and AuAl₂, and in an earlier test by 38 in VN."}, "notes": ["The spectrum is that of independent particles, without local fields or spin–orbit coupling. The free electrons' damping isn't calculated, but taken as 0.1 eV. The transitions between bands are smeared by 0.1 eV, and their lifetimes, which would smooth peaks and dips, are left out.", "A reflectance is a flat surface's at normal incidence, and the colour is that of its mirror reflection in daylight. They and ε are means over polarisations. The film is free-standing and has that mean ε, and the sunlight is AM1.5G. The sphere is far smaller than the wavelength, and a value for a range is a mean over photon energy.", "The lowest plasmon is taken as the first energy at which ε₁ rises through zero with an ε₂ under 2, or under 5 if that zero is sharp. The strongest peak of energy loss can lie far higher. Over 8 eV ε₁ often grazes zero, so the plasmon can be many eV wide, and another zero could have counted. Its energy hasn't been tested against measurement."], "values": {"unscreened_plasma_energy_of_free_electrons_eV": 6.9, "least_unscreened_plasma_energy_over_polarisations_eV": 6.64, "polarisation_of_plasmon_and_onset": "along c", "lowest_plasmon_eV": 11.08, "interband_onset_eV": null, "reflectance_percent": {"450 nm": 56, "550 nm": 58, "633 nm": 57, "650 nm": 56}, "permittivity_at_633_nm": {"ε1": 6.8, "ε2": 29}, "interband_ε2": {"0.5 eV": 71, "0.75 eV": 47, "1 eV": 23, "1.25 eV": 18, "1.5 eV": 15, "2 eV": 29, "3 eV": 24, "5 eV": 14}, "colour_CIELAB": {"L*": 81, "a*": -2, "b*": 1, "C*": 2}, "sunlight_absorbed_by_an_opaque_piece_percent": 36, "daylight_through_a_10_nm_film_percent": 15, "width_of_hyperbolic_range_eV": 0.0, "absorption_of_a_small_sphere_in_water_um2_per_um3": {"400 to 700 nm": 9.6, "700 to 1350 nm": 5.6}, "mean_interband_ε2_from_800_to_2500_nm": 32}, "structure": {"cell": {"a": 4.406, "c": 3.088}, "sites": [["Ti", "2e", 0, 0.5, 0.5], ["Mo", "1a", 0, 0, 0], ["Ru", "1c", 0.5, 0.5, 0]], "relaxed_in": "r²SCAN", "starting_structure": "a calculated one from the Alexandria database"}, "ground_state": {"method": "r²SCAN", "program": "dft", "energy_above_hull_meV_per_atom": 76, "magnetic_order": "none"}, "notes_on_the_results": {"notes": ["The free electrons' plasma energy is 6.90 eV (6.6 across c and 7.4 along c). The plasmon is given for light polarised along c, where the crystal conducts best. That polarisation's ε₁ first rises through zero at 1.56 eV, but with an ε₂ of 15 that is too damped to count as a plasmon. The lowest zero that is sharp, or has little loss, is the plasmon at 11.08 eV.", "Up to 8 eV, the mean ε₂ of the transitions between bands has a local peak of 29 at 2.2 eV. For light polarised along c, the ε₂ of the transitions between bands is already over 1 at 0.3 eV, the lowest energy that is looked at, so no onset is given. A clear window, in which it stays under 1 just above the plasmon, is looked for only where the plasmon lies under 5 eV.", "Between 0.5 and 5 eV, a small sphere of it in water absorbs with its most prominent peak at 1.48 eV, where its cross-section for each volume is 9.6 μm² per μm³ and ε is −5.5 + 15i for the polarisation that absorbs most. By 5 eV that cross-section has risen further, to 35. The sphere's plasmon needs ε₁ near −3.5 and a small ε₂.", "From 2.42 eV to 3.18 eV, ε₁ is negative for one polarisation and positive for another, and that is the widest of several such stretches. But to count as hyperbolic it has to be larger in size than ε₂ in both, and no such range is 0.05 eV wide. Within that stretch it comes nearest at 2.92 eV, where ε is 5.2 + 23i across c and −6.0 + 24i along c."]}, "run_times": {"this_property": ["r²SCAN single point with independent-particle optics (4 atoms, 980 k-points, 490-point k-mesh for the optics, 67 bands, k·p interpolation between the k-points): 36 s on 4 vCPUs (AMD EPYC)."]}}